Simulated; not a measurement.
{"series": "Guests making the same hops into vacancies of amorphous Ni₅₀Ta₅₀, in which only the guest changes", "guest": "B", "host": "amorphous Ni₅₀Ta₅₀", "what": "One B atom on a site of Ni or Ta, hopping into a vacancy of that site's element beside it. A real glass needn't diffuse by vacancies, which can close up, above all when it's warm.", "method": "Plane-wave PAW DFT in our DFT code, in neutral cells at the host's own lattice, with a Gaussian smearing of 0.1 eV and no vibrational terms. r²SCAN relaxed the atoms to about 0.025 eV/Å, and ran climbing-image elastic bands to 0.06, at the one k-point (¼, ¼, ¼) and without the program's default test that a top has only one unstable direction. Its energies are single points with a search for lower electronic states, on a shifted 2×2×2 mesh, with a smooth cutoff centred on 510 eV, and are extrapolated to no smearing. PBEsol and RPBE have the same structures, scaled to the host's volume in that functional, with no relaxation or search of their own, so a very low barrier can come out negative. They start from r²SCAN's state, or for a foreign guest from V to Ni afresh, with a moment on it.", "search": "The learned potential PET-MAD-S 1.6 tried 96 random vacancies, each with up to three of its nearest like atoms. 76 stayed open at both ends of a hop with a barrier, and each took its easiest such hop. r²SCAN ran 12 of them for the host's own atom, and these are among those that it confirmed. So they aren't a fair sample of all its sites, and probably favour that atom over a guest. A guest starts from that atom's band. The potential also relaxed three bowed paths for it, and r²SCAN ran the lowest that went another way, if that was about as low. Other neighbours' hops, and the vacancy's way back round the guest, weren't tried.", "definitions": "The substitution energy is that of exchanging a host atom for the guest, with both elements as reservoirs. It and the binding count from any lower state to which the host relaxed once its atom was put back (host_settled_by_eV). A vacancy's formation energy is against its own element too. The binding is positive where the guest makes the vacancy cheaper to form. The barrier is the path's top over its start. The activation over the host's own atom is the guest's barrier, less that atom's on the same hop and less the binding. An element's reference is its crystal, relaxed in each functional: α-rhombohedral B; face-centred cubic Ni (μB an atom: 0.7 in r²SCAN, 0.6 in PBEsol, 0.7 in RPBE); body-centred cubic Ta. A rate is (kT/h) exp(−barrier/kT), with that prefactor assumed, for a guest that is already at the start. It ignores the hop back, and so is no rate of diffusion. Neighbours lie within 0.45 Å of the sum of the two covalent radii. Charges and volumes are Bader's, and are null where the program warned of unstable basins at or beside the guest, and for Be, whose charges proved erratic. Moments are Hirshfeld's, and in a host that is otherwise no magnet a small one on the cell alone may be an artefact. atoms_near lists those within 3.6 Å of the guest, by their x, y and z from it in Å. band is at the one k-point, and gives each image's distance of the guest from its start in Å, and its energy in eV. Of the other bands, an unfinished one was usually stopped as too high, so its top is no saddle, and one to no well ends under 0.05 eV below its top. band's_warnings are the program's own codes. estimated_change_at_a_relaxed_volume_eV comes from the pressures and the bulk modulus, and isn't included in any value.", "lab_check": "This missed its check. In 14 cases in glasses of metals alone, changes between guests in the main method's mean activation over the host's own atom were set against those in measured activation energies of diffusion (Hahn et al., 1987; Dörner and Mehrer, 1991; Sharma et al., 1994; Faupel et al., 2003). They were off by a mean of 0.28 eV, or 99% of their measured size, and 3 of the 6 over 0.3 eV had the right sign. No barrier, binding, substitution energy or vacancy's energy was checked by itself.", "known_errors": "Sites differ, and one guest's barriers in one host scatter by a median 60% of their mean. A missed path leaves a barrier too high. Twice as many bowed paths from another seed moved 48 barriers by a mean of 0.000 eV (0.0% of their mean size). Going from the one k-point to the mesh moved 1309 barriers of voids and vacancies by a mean of 0.05 eV (5% of their mean size), and a 3×3×3 mesh then moved 16 voids' barriers by a mean of 0.02 eV (1% of their mean size). VASP's r²SCAN, on the same structures, differed from 23 barriers by a mean of 0.005 eV (0.5% of their mean size). The test of a top's order left 13 voids' barriers unchanged, 12 of them in metallic glasses. Three more, in trial cells of nitrides, gave no comparison, as the repeat found a lower start. No larger cell was tried.", "the_host": {"cells": "3 periodic cells with no surface, chosen from four or five for a low energy and no strong Bragg peak, though so small a cell can be partly ordered or demixed. Learned potentials quenched them from the melt (NEP89, under 1 GPa, at about 2 and 8 K/ps). The learned PET-MAD-S 1.6 annealed each briefly and kept whichever of 450 or more local disturbances, swaps of unlike atoms among them, lowered it, and r²SCAN relaxed it to about zero stress. Such a glass can still settle further, and a deposited film can be more porous, less pure or crystalline.", "atoms_in_a_cell": {"Ni": 50, "Ta": 50}, "in_r²SCAN_without_spin": {"density_g_cm3": 13.91, "one_cell's_rough_bulk_modulus_GPa": 230, "states_at_the_Fermi_level_per_eV_and_atom": 0.83, "mean_Bader_charges_e": {"Ni": -0.81, "Ta": 0.81}}}, "over_the_hops": {"on_Ni_sites": {"substitution_energy_eV": {"count": 2, "mean": {"r²SCAN": 0.13, "PBEsol": 0.18, "RPBE": 0.26}, "r²SCAN's_range": [-0.17, 0.44], "r²SCAN's_standard_error": 0.3, "methods'_agreement_beyond_0.05_eV": {"on_each_member's_sign": {"agree": 1, "disagree": 0, "too_close_to_tell": 1}, "on_each_pair's_order": {"agree": 1, "disagree": 0}}}, "binding_to_the_vacancy_eV": {"count": 2, "mean": {"r²SCAN": 0.4, "PBEsol": 0.38, "RPBE": 0.4}, "r²SCAN's_range": [0.36, 0.44], "r²SCAN's_standard_error": 0.04, "methods'_agreement_beyond_0.05_eV": {"on_each_member's_sign": {"agree": 2, "disagree": 0}, "on_each_pair's_order": {"agree": 0, "disagree": 0, "too_close_to_tell": 1}}}, "barrier_eV": {"count": 2, "mean": {"r²SCAN": 1.38, "PBEsol": 1.4, "RPBE": 1.25}, "r²SCAN's_range": [1.25, 1.52], "r²SCAN's_standard_error": 0.13, "methods'_agreement_beyond_0.05_eV": {"on_each_member's_sign": {"agree": 2, "disagree": 0}, "on_each_pair's_order": {"agree": 1, "disagree": 0}}}, "activation_over_the_host's_own_atom_eV": {"count": 2, "mean": {"r²SCAN": -0.54, "PBEsol": -0.47, "RPBE": -0.5}, "r²SCAN's_range": [-1.04, -0.03], "r²SCAN's_standard_error": 0.51, "methods'_agreement_beyond_0.05_eV": {"on_each_member's_sign": {"agree": 1, "disagree": 0, "too_close_to_tell": 1}, "on_each_pair's_order": {"agree": 1, "disagree": 0}}}}, "on_Ta_sites": {"substitution_energy_eV": {"count": 2, "mean": {"r²SCAN": 0.13, "PBEsol": 0.14, "RPBE": 0.17}, "r²SCAN's_range": [-0.11, 0.37], "r²SCAN's_standard_error": 0.24, "methods'_agreement_beyond_0.05_eV": {"on_each_member's_sign": {"agree": 1, "disagree": 0, "too_close_to_tell": 1}, "on_each_pair's_order": {"agree": 1, "disagree": 0}}}, "binding_to_the_vacancy_eV": {"count": 1, "mean": {"r²SCAN": -0.27, "PBEsol": -0.28, "RPBE": -0.24}, "methods'_agreement_beyond_0.05_eV": {"on_each_member's_sign": {"agree": 1, "disagree": 0}}}, "barrier_eV": {"count": 1, "mean": {"r²SCAN": 0.93, "PBEsol": 0.93, "RPBE": 0.8}, "methods'_agreement_beyond_0.05_eV": {"on_each_member's_sign": {"agree": 1, "disagree": 0}}}, "activation_over_the_host's_own_atom_eV": {"count": 1, "mean": {"r²SCAN": 0.95, "PBEsol": 1.04, "RPBE": 0.78}, "methods'_agreement_beyond_0.05_eV": {"on_each_member's_sign": {"agree": 1, "disagree": 0}}}}}, "hops": [{"hop": 1, "cell": 1, "between_sites_of": "Ni", "barrier_eV": {"r²SCAN": 1.25, "PBEsol": 1.28, "RPBE": 1.18}, "end_over_start_eV": {"r²SCAN": 0.17, "PBEsol": 0.18, "RPBE": 0.15}, "substitution_energy_eV": {"r²SCAN": -0.17, "PBEsol": -0.12, "RPBE": -0.01}, "binding_to_the_vacancy_eV": {"r²SCAN": 0.36, "PBEsol": 0.34, "RPBE": 0.38}, "activation_over_the_host's_own_atom_eV": {"r²SCAN": -0.03, "PBEsol": 0.08, "RPBE": -0.03}, "barrier_of_the_host's_own_atom_eV": {"r²SCAN": 0.93, "PBEsol": 0.86, "RPBE": 0.83}, "vacancy's_formation_energy_with_no_guest_eV": {"r²SCAN": 1.58, "PBEsol": 1.68, "RPBE": 1.55}, "log10_of_the_hop's_rate_per_s": {"100 °C": {"r²SCAN": -4.0, "PBEsol": -4.4, "RPBE": -3.1, "spread": 1.3}, "400 °C": {"r²SCAN": 3.8, "PBEsol": 3.6, "RPBE": 4.3, "spread": 0.7}}, "in_r²SCAN": {"with_no_vacancy": {"distance_from_the_site_Å": 0.4, "neighbours": {"Ni": {"count": 2, "shortest_Å": 2.13, "mean_Å": 2.19}, "Ta": {"count": 7, "shortest_Å": 2.39, "mean_Å": 2.54}}, "charge_e": -1.2, "volume_Å³": 11.4, "moment_μB": 0.0}, "at_the_start": {"neighbours": {"Ni": {"count": 1, "shortest_Å": 2.07, "mean_Å": 2.07}, "Ta": {"count": 7, "shortest_Å": 2.3, "mean_Å": 2.43}}, "charge_e": -1.49, "volume_Å³": 11.5, "moment_μB": 0.0, "atoms_near": "Ni -0.51 0.95 1.77; Ta -0.47 -0.42 -2.21; Ta 0.90 2.15 -0.17; Ta 0.25 -2.38 0.07; Ta -2.11 -0.90 0.75; Ta 1.84 -0.34 1.64; Ta 2.20 0.10 -1.21; Ta -2.02 1.50 -0.54; Ta -0.21 -1.94 2.98"}, "at_the_top": {"neighbours": {"Ta": {"count": 5, "shortest_Å": 2.19, "mean_Å": 2.35}}, "charge_e": -1.35, "volume_Å³": 12.8, "moment_μB": 0.0, "atoms_near": "Ta -1.00 1.95 0.04; Ta 1.33 -1.63 0.69; Ta -1.33 -0.33 1.75; Ta 1.03 0.55 -1.91; Ni 0.63 1.16 2.40; Ta -2.16 -0.53 -1.86; Ta 1.93 2.29 0.47; Ta -1.66 -2.78 -0.27; Ni -3.32 0.00 0.17; Ni -1.00 1.89 -2.64; Ta 3.49 0.47 -0.58"}, "moving_most_across_the_top": "the guest", "at_the_end": {"neighbours": {"Ni": {"count": 1, "shortest_Å": 2.3, "mean_Å": 2.3}, "Ta": {"count": 7, "shortest_Å": 2.32, "mean_Å": 2.42}}, "charge_e": -1.59, "volume_Å³": 12.3, "moment_μB": 0.0}, "jump_Å": 2.82, "neighbours_left_behind": 5, "other_atoms_that_moved_over_1_Å": [], "band": [[0.0, 0.0], [0.1, 0.13], [0.6, 0.72], [1.3, 1.17], [2.2, 0.52], [2.7, 0.21], [2.8, 0.18]], "moved_with_spin": false, "rise_in_the_cell's_pressure_from_start_to_top_GPa": 0.39, "estimated_change_at_a_relaxed_volume_eV": {"barrier": 0.02}}}, {"hop": 2, "cell": 1, "between_sites_of": "Ni", "barrier_eV": {"r²SCAN": 1.52, "PBEsol": 1.53, "RPBE": 1.32}, "end_over_start_eV": {"r²SCAN": 0.41, "PBEsol": 0.52, "RPBE": 0.3}, "substitution_energy_eV": {"r²SCAN": 0.44, "PBEsol": 0.49, "RPBE": 0.53}, "binding_to_the_vacancy_eV": {"r²SCAN": 0.44, "PBEsol": 0.42, "RPBE": 0.42}, "activation_over_the_host's_own_atom_eV": {"r²SCAN": -1.04, "PBEsol": -1.02, "RPBE": -0.97}, "barrier_of_the_host's_own_atom_eV": {"r²SCAN": 2.12, "PBEsol": 2.13, "RPBE": 1.87}, "vacancy's_formation_energy_with_no_guest_eV": {"r²SCAN": 0.81, "PBEsol": 0.81, "RPBE": 0.8}, "log10_of_the_hop's_rate_per_s": {"100 °C": {"r²SCAN": -7.6, "PBEsol": -7.7, "RPBE": -5.0, "spread": 2.7}, "400 °C": {"r²SCAN": 1.8, "PBEsol": 1.7, "RPBE": 3.2, "spread": 1.5}}, "in_r²SCAN": {"with_no_vacancy": {"distance_from_the_site_Å": 0.3, "neighbours": {"Ni": {"count": 4, "shortest_Å": 2.1, "mean_Å": 2.22}, "Ta": {"count": 5, "shortest_Å": 2.45, "mean_Å": 2.53}}, "charge_e": -0.87, "volume_Å³": 9.9, "moment_μB": 0.0}, "at_the_start": {"neighbours": {"Ni": {"count": 4, "shortest_Å": 2.15, "mean_Å": 2.28}, "Ta": {"count": 5, "shortest_Å": 2.39, "mean_Å": 2.49}}, "charge_e": -1.03, "volume_Å³": 10.6, "moment_μB": 0.0, "atoms_near": "Ni 2.06 -0.07 -0.61; Ni -1.79 1.09 -0.68; Ni 0.43 -1.80 -1.32; Ta -1.14 0.68 1.99; Ta 0.79 -1.94 1.18; Ta 0.43 0.49 -2.38; Ni -2.25 -1.04 0.37; Ta 0.34 2.55 -0.13; Ta 1.64 0.92 1.78; Ni -1.88 -0.78 -2.09"}, "at_the_top": {"neighbours": {"Ni": {"count": 2, "shortest_Å": 2.12, "mean_Å": 2.25}, "Ta": {"count": 5, "shortest_Å": 2.19, "mean_Å": 2.42}}, "charge_e": -1.07, "volume_Å³": 11.3, "moment_μB": 0.0, "atoms_near": "Ni -1.77 -0.22 -1.14; Ta 1.51 -1.57 0.13; Ta -1.08 1.88 0.52; Ni 1.79 0.68 -1.41; Ta -1.27 -1.93 0.75; Ta 1.71 1.58 0.83; Ta -0.27 -0.07 2.76; Ni 0.87 -1.26 -2.56; Ni -1.84 1.97 -1.99; Ta -2.97 -0.18 1.87; Ni 0.69 -2.40 2.49; Ta -1.28 -2.38 -2.32"}, "moving_most_across_the_top": "the guest", "at_the_end": {"neighbours": {"Ta": {"count": 7, "shortest_Å": 2.22, "mean_Å": 2.38}}, "charge_e": -1.71, "volume_Å³": 12.2, "moment_μB": 0.0}, "jump_Å": 2.73, "neighbours_left_behind": 6, "other_atoms_that_moved_over_1_Å": [], "band": [[0.0, 0.0], [0.9, 0.07], [1.1, 0.19], [1.0, 0.84], [1.6, 1.45], [2.3, 1.14], [2.4, 1.1], [2.5, 1.24], [2.7, 0.45]], "moved_with_spin": false, "rise_in_the_cell's_pressure_from_start_to_top_GPa": 0.68, "estimated_change_at_a_relaxed_volume_eV": {"barrier": 0.05}}}, {"hop": 3, "cell": 2, "between_sites_of": "Ta", "doubts": ["Some of these results are doubtful; see the notes after them."], "barrier_eV": {"r²SCAN": 0.93, "PBEsol": 0.93, "RPBE": 0.8}, "end_over_start_eV": {"r²SCAN": 0.6, "PBEsol": 0.53, "RPBE": 0.55}, "substitution_energy_eV": {"r²SCAN": -0.11, "PBEsol": -0.05, "RPBE": 0.03}, "binding_to_the_vacancy_eV": {"r²SCAN": -0.27, "PBEsol": -0.28, "RPBE": -0.24}, "activation_over_the_host's_own_atom_eV": {"r²SCAN": 0.95, "PBEsol": 1.04, "RPBE": 0.78}, "barrier_of_the_host's_own_atom_eV": {"r²SCAN": 0.25, "PBEsol": 0.17, "RPBE": 0.26}, "vacancy's_formation_energy_with_no_guest_eV": {"r²SCAN": 1.51, "PBEsol": 1.63, "RPBE": 1.46}, "log10_of_the_hop's_rate_per_s": {"100 °C": {"r²SCAN": 0.3, "PBEsol": 0.4, "RPBE": 2.1, "spread": 1.8}, "400 °C": {"r²SCAN": 6.2, "PBEsol": 6.2, "RPBE": 7.2, "spread": 1.0}}, "in_r²SCAN": {"with_no_vacancy": {"distance_from_the_site_Å": 0.9, "neighbours": {"Ni": {"count": 1, "shortest_Å": 2.11, "mean_Å": 2.11}, "Ta": {"count": 6, "shortest_Å": 2.3, "mean_Å": 2.49}}, "charge_e": -1.29, "volume_Å³": 12.3, "moment_μB": 0.0}, "at_the_start": {"neighbours": {"Ni": {"count": 2, "shortest_Å": 2.09, "mean_Å": 2.13}, "Ta": {"count": 6, "shortest_Å": 2.36, "mean_Å": 2.53}}, "charge_e": -1.2, "volume_Å³": 12.1, "moment_μB": 0.0, "atoms_near": "Ni -1.49 0.80 -1.22; Ni -1.53 -1.51 -0.31; Ta 0.82 -1.84 1.23; Ta 2.38 -0.10 -0.49; Ta -1.67 0.09 1.80; Ta 0.46 -1.44 -2.03; Ta 0.99 0.84 2.28; Ta -0.31 2.78 -0.25; Ni 2.06 2.31 -0.45; Ni -2.69 2.18 0.73"}, "at_the_top": {"neighbours": {"Ni": {"count": 2, "shortest_Å": 1.99, "mean_Å": 2.01}, "Ta": {"count": 3, "shortest_Å": 2.33, "mean_Å": 2.4}}, "charge_e": -0.62, "volume_Å³": 11.7, "moment_μB": 0.0, "atoms_near": "Ni -1.97 0.03 -0.28; Ni 1.35 1.40 0.61; Ta 2.02 -0.97 0.66; Ta -0.05 -2.21 -0.94; Ta -0.96 2.13 0.78; Ni 1.27 -0.49 -2.58; Ni 2.74 0.68 -1.37; Ni -2.03 -2.38 0.81; Ni -1.76 2.29 -1.55; Ta 1.04 2.77 -1.46; Ta 0.51 0.00 3.46; Ta 0.32 -2.60 2.36"}, "moving_most_across_the_top": "the guest", "at_the_end": {"neighbours": {"Ni": {"count": 4, "shortest_Å": 2.12, "mean_Å": 2.23}, "Ta": {"count": 5, "shortest_Å": 2.53, "mean_Å": 2.67}}, "charge_e": -0.64, "volume_Å³": 10.6, "moment_μB": 0.0}, "jump_Å": 2.56, "neighbours_left_behind": 4, "other_atoms_that_moved_over_1_Å": [], "band": [[0.0, 0.0], [0.3, 0.17], [0.9, 0.7], [1.5, 0.95], [2.1, 0.78], [2.5, 0.62], [2.6, 0.59]], "other_bands'_tops_eV": ["0.95"], "moved_with_spin": false, "rise_in_the_cell's_pressure_from_start_to_top_GPa": 0.3, "estimated_change_at_a_relaxed_volume_eV": {"barrier": 0.04}}, "notes_on_the_results": {"doubts": ["At the start, a host atom lies over 1 Å from its place in the hop of the host's own atom.", "At the end, a host atom lies over 1 Å from its place in the hop of the host's own atom."]}}, {"hop": 4, "cell": 3, "between_sites_of": "Ta", "no_barrier": "Beside this guest, a host atom (Ta) moved into the vacancy, so the guest doesn't make this hop.", "no_binding": "The vacancy didn't stay open beside this guest.", "substitution_energy_eV": {"r²SCAN": 0.37, "PBEsol": 0.34, "RPBE": 0.3}, "barrier_of_the_host's_own_atom_eV": {"r²SCAN": 0.15, "PBEsol": 0.1, "RPBE": 0.17}, "vacancy's_formation_energy_with_no_guest_eV": {"r²SCAN": 2.99, "PBEsol": 3.06, "RPBE": 2.75}, "in_r²SCAN": {"with_no_vacancy": {"distance_from_the_site_Å": 0.9, "neighbours": {"Ni": {"count": 2, "shortest_Å": 2.12, "mean_Å": 2.13}, "Ta": {"count": 5, "shortest_Å": 2.43, "mean_Å": 2.46}}, "charge_e": -0.99, "volume_Å³": 11.1, "moment_μB": 0.0}, "at_the_start": {"neighbours": {"Ni": {"count": 4, "shortest_Å": 2.11, "mean_Å": 2.23}, "Ta": {"count": 5, "shortest_Å": 2.43, "mean_Å": 2.61}}, "charge_e": -0.84, "volume_Å³": 11.0, "moment_μB": 0.0, "atoms_near": "Ni 1.32 0.79 1.43; Ni -0.95 -1.48 -1.23; Ni 0.79 1.97 -0.67; Ta -1.72 1.27 -1.14; Ni 0.33 0.28 -2.39; Ta 2.38 -0.21 -0.78; Ta -1.07 1.50 1.81; Ta -2.38 -0.92 0.72; Ta 1.52 -2.17 1.13; Ni -0.85 -2.85 1.54; Ta 0.66 -0.61 3.46; Ni -1.11 3.41 0.00"}}}], "run_times": ["r²SCAN relaxations and elastic bands in our DFT code, for a hop into a vacancy, 7 runs (99 atoms): 31 to 152 s each on one H100.", "searches for lower electronic states, and single points in r²SCAN, PBEsol and RPBE, in our DFT code, 6 runs (99 to 100 atoms): 58 to 183 s each on one H200.", "a search for paths on the learned potential PET-MAD-S 1.6, 4 runs (99 atoms): 595 to 844 s each on 4 vCPUs (AMD EPYC).", "searches for lower electronic states, and single points in r²SCAN, PBEsol and RPBE, in our DFT code, 9 runs (99 to 100 atoms): 56 to 204 s each on one H100.", "r²SCAN relaxations in our DFT code, of a guest on the host's site, 4 runs (100 atoms): 272 to 549 s each on 8 vCPUs (AMD EPYC 9755).", "r²SCAN relaxations and elastic bands in our DFT code, for a hop into a vacancy (99 atoms): 27 s on one H200.", "r²SCAN relaxation of an element's crystal in our DFT code, 3 runs (1 to 12 atoms): 7 to 11 s each on 8 vCPUs (AMD EPYC).", "PBEsol relaxation of an element's crystal in our DFT code, 3 runs (1 to 12 atoms): 7 to 8 s each on 8 vCPUs (AMD EPYC).", "RPBE relaxation of an element's crystal in our DFT code, 3 runs (1 to 12 atoms): 7 to 9 s each on 8 vCPUs (AMD EPYC)."]}